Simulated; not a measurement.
{"subject": "Diffusion of one Au adatom on Cu(100) under 1.5% of biaxial compression", "series": ["Adatoms on Cu(100) under 1.5% of biaxial compression, in which the adatom changes", "Au adatoms on Cu(100), under strain, in which the biaxial strain changes"], "substrate": "The cell has Cu₈₀ and one adatom, in 9.92 × 9.92 Å at 90°, and is 22.6 Å high. It was cut from the fcc crystal (a = 3.561 Å in r²SCAN+rVV10), with close-packed rows along x, and its lowest 32 atoms are held. The clean slab was relaxed in each semilocal method, also from one random shake, which found nothing lower by over 0.02 eV. No other reconstruction was tried, whatever the real face does.", "method": {"r²SCAN+rVV10": "Plane-wave PAW in the DFT code, with a cutoff of 450 eV (the middle of a smooth one), 3 × 3 k-points centred on Γ, Gaussian smearing of 0.15 eV extrapolated to zero, and a dipole correction. Sites and saddles were run without spin, unless a test of each found a lower magnetic state. Each site and saddle is converged to 0.03 eV/Å on DFT's own forces, and each saddle's DFT curvature along its path is negative or nearly zero, unless a doubt says otherwise. Forces had an SCF tolerance of 1e-6 eV an atom, which is looser than the default. Each energy had the default, and the program's search for lower electronic states.", "PBEsol": "Converged in the same way at its own lattice constant (+0.1%), with a cutoff of 420 eV. Its points began at r²SCAN+rVV10's, and it had no search of its own for other sites or paths.", "RPBE": "Converged in the same way at its own lattice constant (+3.2%), with a cutoff of 420 eV. Its points began at r²SCAN+rVV10's, and it had no search of its own for other sites or paths.", "search": "The learned potential PET-MAD-S v1.6.0, corrected to this case's 13 r²SCAN+rVV10 points, proposed the structures. From 3 unlike places it found 1 site and traced 1 path between sites, and 2 exchanges with one surface atom, of which DFT followed the lowest if it came within about 0.6 eV of the hops. Every energy here is DFT's, but which sites a saddle joins, and the stability of each point in other directions, rest on that corrected potential.", "left_out": "The energies have no zero-point or thermal part, and no spin–orbit coupling. The cell is neutral, and the surface has no defects but those named."}, "known_errors": ["No measurement on a strained, capped, alloyed or partly covered metal was compared. Against 87 measured barriers on flat faces, mostly of metals, r²SCAN+rVV10's median error is 26% (0.08 eV), more often too high than too low, which misses our mark of 20%. Between cases that share an adatom or a substrate and differ by over 0.1 eV, it has the right order in 169 of 186 pairs, with a mean error of 47% of the mean difference. The measurements have errors too, and those of different laboratories sometimes differ severalfold. On the 67 that all three have, the median errors are 25% in r²SCAN+rVV10, 26% in PBEsol and 19% in RPBE.", "Against 26 measured adsorption energies of metal atoms, nearly all on metals, r²SCAN+rVV10's median error is 26% (0.53 eV; always guessing the measured median gives 15%), and it binds too strongly in 21. That misses our mark of 10%.", "A harder search from other starts, begun on another potential, was made for 24 random cases of this sort. It changed none of 31 barriers by over 0.03 eV, and 2 more had a value in only one of the searches. Rearranged structures are only met by chance, and it met one over 0.1 eV below the usual search's lowest in 1 of those cases. In one its lowest site was 1.6 eV (20%) higher.", "In 15 random cases on flat metals, two more layers with a finer k-mesh and more vacuum changed barriers by a mean of 0.01 eV (2% of their mean size) and at most 0.03 eV, and adsorption energies by a mean of 0.04 eV (1% or less of their mean size) and at most 0.14 eV. In 1 case the larger cell gave no barrier. In one more the two cells' lowest sites were unlike structures, 2.8 eV apart.", "In 11 random cases on flat metals, a wider cell changed barriers by a mean of 0.01 eV (3% of their mean size) and at most 0.07 eV, and adsorption energies by a mean of 0.04 eV (1% of their mean size) and at most 0.11 eV. In one more the two cells' lowest sites were unlike structures, 1.1 eV apart."], "meanings": "An adsorption energy is from the clean slab and the free atom, and is negative where the atom binds. A barrier for hopping is the highest saddle on the lowest route that was found from the adatom's lowest site to a copy of it, less that site's energy. A structure counts as rearranged, and not as a site, if an atom of the slab has left its place, or if the adatom lies over 2 Å below where it would touch the slab from above (by covalent radii). In an exchange the adatom takes a surface atom's place, and that atom becomes the adatom. Its barrier also counts from the lowest site.", "energies_eV": {"barrier for hopping, in the easiest direction": {"r²SCAN+rVV10": 0.568, "PBEsol": 0.581, "RPBE": 0.44}, "barrier for exchange with a surface atom": {"r²SCAN+rVV10": 1.072, "PBEsol": 1.088, "RPBE": 0.931}, "adsorption energy": {"r²SCAN+rVV10": -3.789, "PBEsol": -3.656, "RPBE": -2.674}}, "agreement_between_methods": ["The barrier for hopping spans 0.141 eV among these 3 methods, or 27% of their mean size.", "The adsorption energy spans 1.115 eV among these 3 methods, or 33% of their mean size.", "Of the easiest hop and exchange, the easiest hop is lower in r²SCAN+rVV10, PBEsol and RPBE.", "They agree on the sign of each energy that more than one of them gives."], "rates_per_second": {"about": "At 25, 100, 250 and 400 °C, for crossing one copy of that saddle from the site that its barrier counts from, by transition-state theory with no tunnelling or recrossing. Every method takes r²SCAN+rVV10's prefactors, which treat the adatom alone, on a held slab, as a quantum harmonic oscillator. The prefactors haven't been checked against measurements, and an error of 0.1 eV in a barrier changes a rate 49-fold at 25 °C and 5.6-fold at 400 °C.", "hopping, in the easiest direction": {"prefactor": "2.0e12, 2.0e12, 2.0e12, 2.0e12 (from vibrations of 2.0, 2.0 and 3.3 THz at the site, and 2.0 and 3.6 THz across the saddle)", "r²SCAN+rVV10": "5.0e2, 4.2e4, 6.7e6, 1.1e8", "PBEsol": "3.0e2, 2.8e4, 5.0e6, 8.8e7", "RPBE": "7.2e4, 2.3e6, 1.1e8, 1.0e9", "fastest_over_slowest": "2.4e2, 80, 23, 11"}, "exchange with a surface atom": {"prefactor": "2.0e12, 2.0e12, 2.0e12, 2.0e12 (assumed to be that for hopping in the easiest direction, so these rates may be tenfold off or more)", "r²SCAN+rVV10": "1.5e-6, 6.6e-3, 9.3e1, 1.9e4", "PBEsol": "8.0e-7, 4.0e-3, 6.5e1, 1.4e4", "RPBE": "3.6e-4, 5.3e-1, 2.1e3, 2.1e5", "fastest_over_slowest": "4.5e2, 1.3e2, 33, 15"}}, "routes_in_r²SCAN+rVV10": {"barrier for hopping, in the easiest direction": "Routes of this height span the whole plane. On the corrected potential one of them has 1 move, of 2.5 Å, and advances by (0.0, -2.5) Å.", "barrier for exchange with a surface atom": "On the corrected potential the Cu atom that is pushed out ends 3.7 Å from where the adatom was."}, "sites_and_saddles_in_r²SCAN+rVV10": {"lowest site": {"place": "a fourfold hollow", "nearest_neighbours_A": "4 Cu at 2.54", "height_over_the_clean_slab's_outermost_atom_A": 1.84, "most_displaced_atom_of_the_slab": "Cu, by 0.06 Å", "adatom's_Bader_charge_e": -0.39, "adatom's_Hirshfeld_moment_muB": 0.0, "change_in_the_work_function_eV": 0.01, "atoms_around_the_adatom_A": "Au 0.00 0.00 0.00; Cu -1.27 1.27 -1.80; Cu 1.27 1.27 -1.80; Cu -1.26 -1.27 -1.80; Cu 1.27 -1.27 -1.80; Cu 0.00 0.00 -3.63"}, "saddle of the hop": {"energy_over_the_lowest_site_eV": 0.568, "place": "a bridge", "nearest_neighbours_A": "2 Cu at 2.44", "height_over_the_clean_slab's_outermost_atom_A": 2.05, "most_displaced_atom_of_the_slab": "Cu, by 0.06 Å", "adatom's_Bader_charge_e": -0.36, "adatom's_Hirshfeld_moment_muB": 0.0, "change_in_the_work_function_eV": 0.04, "adatom's_rough_share_of_the_motion_along_the_path": 0.93, "atoms_around_the_adatom_A": "Au 0.00 0.00 0.00; Cu 1.29 0.00 -2.06; Cu -1.29 0.00 -2.06; Cu 1.24 2.47 -2.00; Cu -1.24 2.47 -2.00; Cu 1.24 -2.47 -2.00; Cu -1.24 -2.47 -2.00; Cu 0.00 -1.24 -3.83; Cu 0.00 1.24 -3.83"}, "saddle of the exchange": {"energy_over_the_lowest_site_eV": 1.072, "nearest_neighbours_A": "2 Cu at 2.45, 1 Cu at 2.46, 1 Cu at 2.68", "height_over_the_clean_slab's_outermost_atom_A": 1.39, "most_displaced_atom_of_the_slab": "Cu, by 1.92 Å, with its neighbours 2 Cu at 2.32, 1 Cu at 2.44, 1 Au at 2.46 Å", "adatom's_Bader_charge_e": -0.43, "adatom's_Hirshfeld_moment_muB": 0.0, "change_in_the_work_function_eV": 0.1, "adatom's_rough_share_of_the_motion_along_the_path": 0.47, "atoms_around_the_adatom_A": "Au 0.00 0.00 0.00; Cu 1.81 -0.88 -1.40; Cu -0.88 1.81 -1.40; Cu -1.74 -1.74 -0.05; Cu 1.65 1.65 -1.33; Cu 0.43 0.43 -3.11; Cu -3.28 -0.67 -1.41; Cu -0.67 -3.28 -1.41; Cu -2.03 0.51 -3.18; Cu 0.51 -2.03 -3.18; Cu 1.77 -3.32 -1.41; Cu -3.32 1.77 -1.41; Cu -1.95 -1.95 -3.10"}, "end of the exchange": {"nearest_neighbours_A": "1 Cu at 2.51, 2 Cu at 2.53, 2 Cu at 2.60, 1 Cu at 2.64, 2 Cu at 2.69, 1 Cu at 2.78", "height_over_the_clean_slab's_outermost_atom_A": 0.29, "most_displaced_atom_of_the_slab": "Cu, by 2.61 Å, with its neighbours 1 Cu at 2.35, 2 Cu at 2.43, 1 Au at 2.51 Å", "place": "in the place of the atom that it pushed out", "adatom's_Bader_charge_e": -0.51, "adatom's_Hirshfeld_moment_muB": 0.0, "change_in_the_work_function_eV": -0.14, "atoms_around_the_adatom_A": "Au 0.00 0.00 0.00; Cu -1.46 -1.46 1.43; Cu 2.52 -0.07 -0.27; Cu -0.07 2.52 -0.27; Cu -2.59 -0.09 -0.23; Cu -0.09 -2.59 -0.23; Cu 1.18 1.18 -2.04; Cu 1.17 -1.30 -2.04; Cu -1.30 1.17 -2.04; Cu -1.31 -1.31 -2.07; Cu 2.41 2.42 -0.28; Cu 2.40 -2.55 -0.28; Cu -2.55 2.40 -0.28; Cu -2.61 -2.60 -0.27; Cu -0.06 -0.06 -3.87"}}, "clean_surface": {"work_function_eV": {"r²SCAN+rVV10": 4.64, "PBEsol": 4.67, "RPBE": 4.32}, "top_layer's_d_band_centre_from_the_Fermi_level_eV": {"r²SCAN+rVV10": {"Cu": -2.54}}}, "free_atom": {"moment_muB": {"r²SCAN+rVV10": 1.0, "PBEsol": 1.0, "RPBE": 1.0}}, "run_times": ["r²SCAN+rVV10 relaxation of a bulk metal in the DFT code (1 atoms): 8 s on 8 vCPUs (AMD EPYC).", "r²SCAN+rVV10 relaxation of a clean slab (80 atoms): 369 s on 16 vCPUs (AMD EPYC).", "search for sites and paths on the learned potential PET-MAD-S v1.6.0 (81 atoms): 172 s on 8 vCPUs (Intel Xeon).", "r²SCAN+rVV10 single points that steer the search in the DFT code, 2 runs (81 atoms): 12 to 17 s each on one H100.", "search for sites and paths on the learned potential PET-MAD-S v1.6.0, corrected to the DFT points so far, 2 runs (81 atoms): 133 to 256 s each on 8 vCPUs (AMD EPYC, Intel Xeon).", "r²SCAN+rVV10 points that settle a minimum, and its search for lower states, in the DFT code, 2 runs (81 atoms): 35 to 40 s each on one H100.", "r²SCAN+rVV10 points that settle a saddle, and its search for lower states, in the DFT code, 2 runs (81 atoms): 36 to 38 s each on one H100.", "r²SCAN+rVV10 single point of a clean slab, with the search for lower states, in the DFT code (80 atoms): 516 s on 16 vCPUs (AMD EPYC).", "r²SCAN+rVV10 states of a free atom in the DFT code (1 atoms): 21 s on 8 vCPUs (AMD EPYC).", "r²SCAN+rVV10 single points for the adatom's vibrations in the DFT code, 2 runs (81 atoms): 21 s each on one H100.", "PBEsol relaxation of a bulk metal in the DFT code (1 atoms): 7 s on 8 vCPUs (AMD EPYC).", "PBEsol relaxation of a clean slab, 2 runs (80 atoms): 28 to 242 s each on 16 vCPUs (AMD EPYC).", "PBEsol single point of a clean slab, with the search for lower states, in the DFT code (80 atoms): 342 s on 16 vCPUs (AMD EPYC).", "PBEsol states of a free atom in the DFT code (1 atoms): 10 s on 8 vCPUs (AMD EPYC).", "PBEsol points that settle a minimum, and its search for lower states, in the DFT code (81 atoms): 32 s on one H100.", "PBEsol points that settle a saddle, and its search for lower states, in the DFT code, 2 runs (81 atoms): 32 to 40 s each on one H100.", "RPBE relaxation of a bulk metal in the DFT code (1 atoms): 6 s on 8 vCPUs (AMD EPYC).", "RPBE relaxation of a clean slab, 2 runs (80 atoms): 22 to 337 s each on 16 vCPUs (AMD EPYC).", "RPBE single point of a clean slab, with the search for lower states, in the DFT code (80 atoms): 310 s on 16 vCPUs (AMD EPYC).", "RPBE states of a free atom in the DFT code (1 atoms): 9 s on 8 vCPUs (AMD EPYC).", "RPBE points that settle a minimum, and its search for lower states, in the DFT code (81 atoms): 27 s on one H100.", "RPBE points that settle a saddle, and its search for lower states, in the DFT code, 2 runs (81 atoms): 31 to 32 s each on one H100."]}